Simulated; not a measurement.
{"formula": "Rb3K3PuBr8", "space_group": "R-3m", "property": "orbital make-up of the electronic states", "method": {"name": "r²SCAN+U (U = 1 eV on Pu), with Löwdin's projections of the states", "program": "dft", "known_error": "We haven't tested it with a U on an f shell, and without a U another choice of orbitals often changes a share by 10 to 60% of itself, and typically moves a centre by 0.1 eV, or by 0.3 for an early metal's d and 0.7 for a metal's p."}, "notes": ["The DFT code projects the states on free atoms' orbitals, made orthogonal by Löwdin's method, and our own script averages over energy, so counts and shares are approximate.", "A shell's centre is the mean energy of the middle 80% of its filled states, over all its element's atoms, and its marks are the means around their 10% and 90% points. Its count includes its share of the bonds, so a formally empty shell has one too.", "Energies are from the valence-band top, and states are counted down to −12 eV, or −17 for Rb 4p, K 3p, Pu 6d and Br 4p. A shell may have gaps between its marks, so its centre is a mean and needn't be a level. Weight in a distant band can pull a mark far out, and the centre too.", "The U lowers the filled states of the shell that it acts on and raises the empty ones, so these figures depend on its size.", "In reality the 5f states of Pu are much changed by spin–orbit coupling and by correlation, which are left out, so their figures are only a rough guide.", "The shares of the highest filled and the lowest empty state are means over any states that are degenerate with them. Those within 0.3 eV can differ, since a flatter band nearby can outweigh that state.", "The d shell of Pu is wide enough to take in part of the neighbours' states, so its weight in the filled states can be too high.", "These states are calculated without spin–orbit coupling, which would split Br 4p and Rb 4p.", "The remaining notes are on the crystal's structure and ground state.", "In our tests, r²SCAN+U put plutonium's dihalides, Pu₂Cl₅ and Pu₂Br₅ 40 to 110 meV per atom below mixtures of the metal and the trihalide. That is doubtful, since a study of the phase diagram of Pu and PuCl₃ found no lower chloride (Los Alamos report LADC-5728).", "The ground state's two gaps alone don't show whether spin–orbit coupling has inverted the bands.", "With spin–orbit coupling a gap in r²SCAN+U is usually too narrow, unless the bands are inverted, so it needn't be nearer the real one than the gap without.", "r²SCAN+U can choose the wrong magnetic order, or give one to a crystal that really has none."], "caution": "Some of these results are doubtful; see the notes after them.", "values": {"filled_shells": {"Rb 4p": {"electrons_per_atom": 6.0, "centre_eV": -13.27, "lower_mark_eV": -13.3, "upper_mark_eV": -13.2}, "K 3p": {"electrons_per_atom": 5.8, "centre_eV": -15.96, "lower_mark_eV": -16.0, "upper_mark_eV": -15.9}, "Pu 6d": {"electrons_per_atom": 1.0, "centre_eV": -5.28, "lower_mark_eV": -5.5, "upper_mark_eV": -5.0}, "Pu 5f": {"electrons_per_atom": 6.0, "centre_eV": -0.34, "lower_mark_eV": -0.9, "upper_mark_eV": 0.0}, "Br 4p": {"electrons_per_atom": 5.7, "centre_eV": -4.94, "lower_mark_eV": -5.4, "upper_mark_eV": -4.6}}, "shares_within_0.3_eV_of_the_valence_band_top_percent": {"Pu 5f": 98, "Br 4p": 1, "the rest": 1}, "shares_within_0.3_eV_of_the_conduction_band_bottom_percent": {"Br 4p": 2, "the rest": 97}, "shares_of_the_highest_filled_state_percent": {"Pu 5f": 97, "Br 4p": 2, "the rest": 1}, "shares_of_the_lowest_empty_state_percent": {"Br 4p": 1, "the rest": 99}, "other_spins_edge_below_the_valence_band_top_eV": 4.49, "other_spins_edge_above_the_conduction_band_bottom_eV": 0.1, "top_and_bottom_have_opposite_spins": false}, "structure": {"cell": {"a": 9.469, "c": 23.741}, "sites": [["Rb", "9d", 0.5, 0, 0.5], ["K", "9e", 0.5, 0, 0], ["Pu", "3a", 0, 0, 0], ["Br", "6c", 0, 0, 0.2543], ["Br", "18h", 0.1534, 0.8466, 0.0725]], "relaxed_in": "r²SCAN+U (U = 1 eV on Pu)", "starting_structure": "a calculated one from the Alexandria database"}, "ground_state": {"method": "r²SCAN+U", "program": "dft", "energy_above_hull_meV_per_atom": 0, "magnetic_order": "ferromagnetic", "kind_of_order_is_decided_in_this_method": false}, "notes_on_the_results": {"notes": ["The highest energy at which Rb 4p holds most of the states is −13.15 eV, and the next band begins 7.20 eV above that. The highest energy at which K 3p holds most of the states is −15.85 eV, and the next band begins 2.50 eV above that.", "The rest of the states lies in shells that aren't named, such as most elements' outer s, or in no orbital, as between the atoms. At the conduction-band bottom it is so large that the named shells are a poor description. Most metals' empty p shells aren't projected on, so their neighbours' counts and shares take in part of that weight.", "The remaining notes are on the crystal's structure and ground state.", "The lowest calculated mixture of competing phases rests on the fitted energy of Pu, with which that metal's compounds can be off by 1 eV for each of its atoms. Alloys and other metal-rich compounds of Pu are left out in r²SCAN+U, and one of them might lower the mixture.", "The ground state's moments on plutonium are the spins alone, without the orbital moments that spin–orbit coupling brings. The real moments on plutonium, and their order, may be quite different, or they may vanish.", "The magnetic order is undecided, since the lowest states are too close to rank with confidence. The spins lie 9.5 Å or more apart and hardly couple, so they would be paramagnetic at all but the lowest temperatures.", "The gap depends on the order: in r²SCAN+U and on the same k-points, another state, with opposed spins and no net moment, has a gap that is 0.05 eV wider.", "The electrons with a U may settle in several states, and this is the lowest that a search found in this cell."]}, "run_times": {"this_property": ["r²SCAN+U single point with density of states (15 atoms, 4×4×4 k-mesh, 7×7×7 k-mesh for the density of states, spin-polarised): 78 s on 16 vCPUs (Intel Xeon)."]}}